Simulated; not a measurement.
{"formula": "Ba3Rh4Sb4", "space_group": "Immm", "property": "Bader charges", "method": {"name": "r²SCAN+rVV10, with Bader's analysis of the density", "program": "our DFT code", "known_error": "In our tests on over 100 crystals, our DFT code's and VASP's mean charges of an element differed by 0.01 e in the median, and by about 0.3 e at most, in perchlorates, where our DFT code's match a calculation with all the electrons."}, "notes": ["Sites are numbered by element in the order of the structure's list, and are given only where an element's atoms differ by 0.05 e or more.", "A Bader charge is not an oxidation state: in a salt it's usually smaller, and in an alloy it also counts how the atoms share the space.", "Our own script averages the atoms' charges, and gives any maximum of the density on a bond between two like atoms of a non-metal or metalloid to those atoms.", "Electrons between the atoms, as in an electride, count as an atom's unless the density has a maximum there.", "The values leave out spin–orbit coupling."], "caution": "The crystal's structure or ground state is in some doubt; see the notes after the results.", "values": {"mean_charges_e": {"Ba": 1.27, "Rh": -0.71, "Sb": -0.24}, "charges_of_unlike_sites_e": {"Rh1": -0.57, "Rh2": -0.85, "Sb1": -0.56, "Sb2": 0.07}, "mean_basin_volumes_Å3": {"Ba": 26.0, "Rh": 24.0, "Sb": 27.6}}, "structure": {"cell": {"a": 4.504, "b": 4.719, "c": 26.771}, "sites": [["Ba", "2a", 0, 0, 0], ["Ba", "4j", 0.5, 0, 0.1475], ["Rh", "4i", 0, 0, 0.248], ["Rh", "4j", 0.5, 0, 0.3961], ["Sb", "4i", 0, 0, 0.4452], ["Sb", "4j", 0.5, 0, 0.299]], "relaxed_in": "r²SCAN+rVV10", "starting_structure": "a calculated one from the Alexandria database"}, "ground_state": {"method": "r²SCAN+rVV10", "program": "our DFT code", "energy_above_hull_meV_per_atom": 80, "magnetic_order": "ferromagnetic", "kind_of_order_is_decided_in_this_method": false}, "notes_on_the_results": {"notes": ["The remaining notes are on the crystal's structure and ground state.", "The magnetic order is undecided, since the lowest states are too close to rank with confidence. DFT often gives a metal weak moments that the real one lacks, so this one's may not be real."]}, "run_times": {"this_property": ["Our DFT code, r²SCAN+rVV10 single point with Bader charges (11 atoms, 324 k-points, spin-polarised): 80 s on 16 vCPUs (AMD EPYC)."]}}